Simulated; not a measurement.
{"formula": "Ba6AuO2", "space_group": "C2/c", "property": "band gap", "method": {"name": "HSE06, without phonons or spin–orbit coupling", "program": "dft", "known_error": "In our tests HSE06 left no gap in two magnets that are measured to have one of about 1 eV or more."}, "notes": ["The calculation keeps the crystal's symmetry, so it could miss a gap that needs orbitals or charges to order, or atoms to pair.", "The remaining notes are on the crystal's structure and ground state.", "r²SCAN+rVV10 can give a metal moments that are too large, or that the real one lacks, and can choose the wrong order."], "caution": "The crystal's structure or ground state is in some doubt; see the notes after the results.", "structure": {"cell": {"a": 15.167, "b": 13.762, "c": 7.791, "beta": 103.78}, "sites": [["Ba", "8f", 0.1261, 0.2256, 0.126], ["Ba", "8f", 0.1281, 0.4166, 0.6456], ["Ba", "8f", 0.1516, 0.0609, 0.5737], ["Au", "4e", 0, 0.3987, 0.25], ["O", "8f", 0.2021, 0.0798, 0.2844]], "relaxed_in": "r²SCAN+rVV10", "starting_structure": "a calculated one from the Alexandria database"}, "values": {"band_gap_eV": 0.0}, "ground_state": {"method": "r²SCAN+rVV10", "program": "dft", "energy_above_hull_meV_per_atom": 55, "band_gap_eV": 0.0, "band_gap_with_spin_orbit_eV": 0.0, "magnetic_order": "ferromagnetic", "kind_of_order_is_decided_in_this_method": false}, "notes_on_the_results": {"notes": ["Neither spin has a gap at the Fermi level in HSE06.", "The remaining notes are on the crystal's structure and ground state.", "The magnetic order is undecided, since a rougher run with opposed spins, which are slight within the atomic spheres, ended near or below parallel spins and wasn't followed up."]}, "run_times": {"this_property": ["HSE06 single point with band energies (18 atoms, 18 k-points, bands at 13 k-points, spin-polarised): 2.0 min on 32 vCPUs (AMD EPYC)."]}}